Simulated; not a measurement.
{"formula": "Ag8In2Ga", "space_group": "C2/m", "property": "optical response and colour of a metal", "method": {"name": "r²SCAN", "program": "dft", "known_error": "In our tests on 21 metals, its reflectance near 633 nm missed the measured one by 4 percentage points in the median, but by 19 to 28 in copper, TiN and AuAl₂, and in an earlier test by 38 in VN."}, "notes": ["The spectrum is that of independent particles, without local fields or spin–orbit coupling. The free electrons' damping isn't calculated, but taken as 0.1 eV. The transitions between bands are smeared by 0.1 eV, and their lifetimes, which would smooth peaks and dips, are left out.", "A reflectance is a flat surface's at normal incidence, and the colour is that of its mirror reflection in daylight. They and ε are means over polarisations. The film is free-standing and has that mean ε, and the sunlight is AM1.5G. The sphere is far smaller than the wavelength, and a value for a range is a mean over photon energy.", "r²SCAN puts the filled d bands of Ag too high, so any transitions from them begin too low, in a true metal by some tenths of an eV.", "The lowest plasmon is taken as the first energy at which ε₁ rises through zero with an ε₂ under 2, or under 5 if that zero is sharp. The strongest peak of energy loss can lie far higher. Over 8 eV ε₁ often grazes zero, so the plasmon can be many eV wide, and another zero could have counted. Its energy hasn't been tested against measurement."], "values": {"unscreened_plasma_energy_of_free_electrons_eV": 7.22, "least_unscreened_plasma_energy_over_polarisations_eV": 7.01, "polarisation_of_plasmon_and_onset": "none, as they are those of the mean ε", "lowest_plasmon_eV": 8.74, "interband_onset_eV": null, "reflectance_percent": {"450 nm": 70, "550 nm": 75, "633 nm": 77, "650 nm": 77}, "permittivity_at_633_nm": {"ε1": -17, "ε2": 13}, "interband_ε2": {"0.5 eV": 92, "0.75 eV": 50, "1 eV": 30, "1.25 eV": 19, "1.5 eV": 15, "2 eV": 12, "3 eV": 6.6, "5 eV": 3.4}, "plasmonic_quality_−ε1/ε2_at_633_nm": 1.3, "colour_CIELAB": {"L*": 89, "a*": 0, "b*": 3, "C*": 3}, "sunlight_absorbed_by_an_opaque_piece_percent": 19, "daylight_through_a_10_nm_film_percent": 28, "width_of_hyperbolic_range_eV": 0.0, "absorption_of_a_small_sphere_in_water_um2_per_um3": {"400 to 700 nm": 16, "700 to 1350 nm": 2.2}, "mean_interband_ε2_from_800_to_2500_nm": 36}, "structure": {"cell": {"a": 14.991, "b": 4.206, "c": 6.52, "beta": 105.13}, "sites": [["Ag", "4i", 0.0877, 0, 0.4431], ["Ag", "4i", 0.1752, 0, 0.9134], ["Ag", "4i", 0.3635, 0, 0.8182], ["Ag", "4i", 0.4585, 0, 0.2687], ["In", "4i", 0.2794, 0, 0.3521], ["Ga", "2a", 0, 0, 0]], "relaxed_in": "r²SCAN", "starting_structure": "a calculated one from the Alexandria database"}, "ground_state": {"method": "r²SCAN", "program": "dft", "energy_above_hull_meV_per_atom": 29, "magnetic_order": "none"}, "notes_on_the_results": {"notes": ["The free electrons' plasma energy is 7.22 eV (7.5 at 38° from c, 7.1 along b and 7.0 at 23° from a). With the transitions between bands, the lowest plasmon lies at 8.74 eV, where the mean ε₁ rises through zero and ε₂, with the free electrons' part, is 1.9.", "The mean ε₂ of the transitions between bands is already over 1 at 0.3 eV, the lowest energy that is looked at, so no onset is given. A clear window, in which it stays under 1 just above the plasmon, is looked for only where the plasmon lies under 5 eV.", "At 633 nm, depending on the polarisation, the reflectance runs from 74 to 80%, a contrast of 6 points.", "The absorption of a small sphere of it in water has no strong, clear peak between 0.5 and 5 eV, but rises to 118 μm² per μm³ by 5 eV. The sphere's plasmon needs ε₁ near −3.5 and a small ε₂."]}, "run_times": {"this_property": ["r²SCAN single point with independent-particle optics (11 atoms, 336 k-points, 157 bands, k·p interpolation between the k-points): 86 s on 16 vCPUs (AMD EPYC)."]}}